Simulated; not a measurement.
{"formula": "BaAgIn2Ga", "space_group": "I4mm", "property": "electric field gradients and quadrupole couplings", "method": {"name": "r²SCAN", "program": "dft", "known_error": "In our tests on 74 crystals, 83 quadrupole couplings of various elements lay typically 10% from the measured ones, and within 25% four times in five, though small ones can be far off."}, "notes": ["The gradients are for atoms at rest. Vzz is the tensor's principal value of largest size. A coupling is the size of eQVzz/h, for the isotope's tabulated quadrupole moment Q (Stone, IAEA, INDC(NDS)-0833, 2021).", "Spin–orbit coupling is left out, which can move the gradients at and beside In. In our tests it moved some heavy elements' by next to nothing, and Bi's in Bi₂Se₃ by over half."], "caution": "Some of these results are doubtful; see the notes after them.", "structure": {"cell": {"a": 4.657, "c": 12.05}, "sites": [["Ba", "2a", 0, 0, 0], ["Ag", "2a", 0, 0, 0.3873], ["In", "4b", 0, 0.5, 0.2481], ["Ga", "2a", 0, 0, 0.6064]], "relaxed_in": "r²SCAN", "starting_structure": "a guess, made by putting other elements into another crystal's structure, and relaxing or resizing it with learned potentials"}, "values": {"sites": {"Ba": {"Vzz_1e21_V_per_m2": 4.92, "asymmetry": 0.0, "isotope": "137Ba", "quadrupole_coupling_size_MHz": 28.1, "highest_NQR_line_MHz": 14.0}, "Ag": {"Vzz_1e21_V_per_m2": -4.1, "asymmetry": 0.0}, "In": {"Vzz_1e21_V_per_m2": -8.54, "asymmetry": 0.25, "isotope": "115In", "quadrupole_coupling_size_MHz": 159, "highest_NQR_line_MHz": 26.4}, "Ga": {"Vzz_1e21_V_per_m2": -1.1, "asymmetry": 0.0, "Vzz_axis": "along c (towards a neighbouring Ag)", "isotope": "69Ga", "quadrupole_coupling_size_MHz": 4.55, "highest_NQR_line_MHz": 2.27}}}, "ground_state": {"method": "r²SCAN", "program": "dft", "energy_above_hull_meV_per_atom": 0, "magnetic_order": "none"}, "notes_on_the_results": {"notes": ["At Ga, a coarser mesh of k-points changes the gradient by 15%.", "By Löwdin's projections, Ga's p orbital along the axis of Vzz holds 0.80 electrons, and the two across it 0.73 each on average. These counts move charge from anions to cations, so they compare only between sites with like neighbours, and to about 0.03 electron. In our tests an imbalance of under 0.2 electron followed the gradient poorly.", "At Ba, Ag and In, a coarser mesh of k-points may change the gradient by up to a quarter, or by 0.04 × 10²¹ V/m² where it is small."]}, "run_times": {"this_property": ["r²SCAN single point with electric field gradients, 2 runs (5 atoms): 23 s (1,600 k-points) and 35 s (3,087 k-points) on 4 vCPUs (AMD EPYC).", "r²SCAN single point (5 atoms, 800 k-points): 23 s on 4 vCPUs (AMD EPYC).", "Together these used 5.4 vCPU-minutes."]}}